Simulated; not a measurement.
{"formula": "Fe2(O2)F5", "space_group": "Imma", "property": "relaxed structure and formation energy", "method": {"name": "r²SCAN+U (U = 2.5 eV on Fe)", "program": "dft", "known_error": "On oxides and halides with a U in our tests, it missed measured formation enthalpies by 0.03 eV per atom and volumes by 1% on average. Its competing phases and elements may have used any of our builds. Put on one zero, their energies agreed within 0.13 meV per atom in nine of ten, but about one magnetic run in fifty ended in another state."}, "notes": ["A learned potential took the relaxation's first steps, and DFT finished it. No distortion of lower symmetry was looked for, except any that an order of spins or orbitals brings, so the crystal may be unstable against one.", "The hull is built from a list of measured and predicted phases of these elements, in the same method. Most of those were relaxed by a learned potential and then loosely by DFT, which in a few left the potential's cell as it was.", "The energies of the metals with a U, and of O₂, F₂ and Cl₂, each have a shift that is fitted to measured formation enthalpies.", "In our tests on fluorides of Cr and Co, the method favoured the metal's higher valence by about 0.2 eV per metal atom, which bears on the energy above the hull.", "A label such as Fe1 counts that element's sites, in the structure's order.", "The formation energy is relative to Fe's fitted energy, O₂'s fitted energy and F₂'s fitted energy.", "In our tests on five chlorides and bromides, the gap in r²SCAN with a U was up to 1.5 eV too narrow. We have tested no fluoride, whose gap may be several eV too narrow.", "r²SCAN+U can choose the wrong magnetic order, or give one to a crystal that really has none."], "caution": "Some of these results are doubtful; see the notes after them.", "values": {"formation_energy_eV_per_atom": -1.964, "energy_above_hull_meV_per_atom": 147, "band_gap_eV": 0.5, "gap_is_direct": true, "least_direct_gap_eV": 0.5, "density_g_per_cm3": 3.41, "volume_Å3_per_atom": 12.91, "magnetic_order": "ferrimagnetic", "kind_of_order_is_decided_in_this_method": true, "net_moment_μB_per_formula_unit": 1.0, "dimensions_of_bonding": 3, "is_polar": false, "nearest_neighbours_Å": {"O–O": 1.23, "Fe–F": 1.93}, "neighbours": {"Fe1": "4 F at 1.96 Å and 2 O at 2.31 Å [FeF₄O₂ octahedron]", "Fe2": "6 F (4 at 1.93 and 2 at 1.98 Å) [FeF₆ octahedron, angles 87 to 93°]", "O": "1 O at 1.23 Å and 1 Fe at 2.31 Å (O–O–Fe 132°)", "F1": "2 Fe at 1.98 Å (144° apart)", "F2": "2 Fe at 1.93 and 1.96 Å (139° apart)"}, "shortest_distances_of_other_pairs_Å": {"Fe–Fe": 3.64}, "lowest_mixture_of_other_formulas": [{"formula": "FeF3", "space_group": "R-3c", "share_of_atoms": 0.741, "formation_energy_eV_per_atom": -2.638, "structure_is_from": "the Materials Project"}, {"formula": "O2", "share_of_atoms": 0.167}, {"formula": "Fe2O3", "space_group": "R-3c", "share_of_atoms": 0.093, "formation_energy_eV_per_atom": -1.703, "structure_is_from": "the Materials Project"}], "energy_above_that_mixture_meV_per_atom": 147}, "structure": {"cell": {"a": 7.536, "b": 11.192, "c": 5.508}, "sites": [["Fe", "4a", 0, 0, 0], ["Fe", "4c", 0.25, 0.25, 0.25], ["O", "8h", 0, 0.0345, 0.5872], ["F", "4e", 0, 0.25, 0.3627], ["F", "16j", 0.1804, 0.1254, 0.0262]], "relaxed_in": "r²SCAN+U (U = 2.5 eV on Fe)", "before_relaxation": {"source": "a calculated one from the Alexandria database", "space_group": "Imma", "cell": {"a": 7.624, "b": 11.312, "c": 5.869}, "sites": [["Fe", "4a", 0, 0, 0], ["Fe", "4c", 0.25, 0.25, 0.25], ["O", "8h", 0, 0.0353, 0.5812], ["F", "4e", 0, 0.25, 0.3575], ["F", "16j", 0.1812, 0.1261, 0.0354]]}}, "notes_on_the_results": {"notes": ["Through its 2 O and 4 F, Fe1 shares corners with 4 Fe (Fe–F–Fe 139°). Through its 6 F, Fe2 shares corners with 6 Fe (Fe–F–Fe 139 to 144°).", "Another structure of this formula, one from the Materials Project in space group I2_12_12_1, lies 314 meV per atom above the crystal.", "The crystal holds O₂ or O₃ units that are hardly reduced. They gain from oxygen's fitted energy without having reacted, so it looks more stable than it is.", "Occupations of the d shells' natural orbitals, out of 1 for each spin, with U = 2.5 eV on Fe: Fe1, majority 1.00 × 3, 0.99 × 2 and minority 0.72, 0.14, 0.05, 0.04, 0.03; Fe2, majority 0.99 × 5 and minority 0.21, 0.18, 0.08 × 3.", "The electrons with a U may settle in several states, and this is the lowest that a search found in this cell.", "The band gap is direct, at a point near k = (0, 0, 0.5). Both edges of the gap belong to the minority spin. Here k is in the reciprocal axes of the conventional cell."]}, "run_times": {"relaxation_and_ground_state": ["The learned potential PET-OMat, first guess at the structure, which DFT may not use (18 atoms): 14 s on 4 vCPUs (AMD EPYC).", "r²SCAN+U single point, 6 runs (18 atoms): from 6 s (24 k-points, spin-polarised, light settings) to 18 s (96 k-points, spin-polarised, light settings) on 4 vCPUs (AMD EPYC), summing to 72 s.", "r²SCAN+U single point, 13 runs (spin-polarised): from 10 s (18 atoms, 96 k-points, light settings) to 29 s (36 atoms, 48 k-points, light settings) on 16 vCPUs (AMD EPYC), summing to 3.9 min.", "r²SCAN+U search for the lowest filling of the orbitals, 2 runs (18 atoms, 16 k-points, spin-polarised, light settings): 12 to 97 s each on 4 vCPUs (AMD EPYC).", "r²SCAN+U single point, 2 runs (18 atoms, spin-polarised): 20 s (32 k-points) and 51 s (45 k-points) on 4 vCPUs (AMD EPYC).", "r²SCAN+U single point, 2 runs (36 atoms, 64 k-points, spin-polarised, light settings): 72 to 82 s each on 16 vCPUs (AMD EPYC).", "r²SCAN+U relaxation, 3 runs (18 atoms, spin-polarised): from 19 s (96 k-points, 3 steps) to 28 s (96 k-points, 8 steps) on 16 vCPUs (AMD EPYC), summing to 71 s.", "r²SCAN+U single point with band energies, 2 runs (18 atoms, 192 k-points, spin-polarised): 11 s (bands at 9 k-points) and 21 s (bands at 102 k-points) on 16 vCPUs (AMD EPYC).", "Together these used 2.5 vCPU-hours."]}}